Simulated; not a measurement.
{"material": "amorphous SiO₂/largely crystalline HfO₂ with an oxide layer of 50% Ga and 50% Y", "family": "dipole layers between amorphous silica and largely crystalline hafnia", "design": {"dopant": "Ga", "codopant": "Y", "share": 50}, "added_cations_1e14_per_cm2": {"Ga": 3.63, "Y": 3.63}, "method": "Learned potentials made this structure. NEP89 quenched the two films, and PET-MAD relaxed them, and then, with every mass set to 25 u, melted the middle of the stack at 5000 K, held it at 3200 K for 4.5 ps, cooled it to 1400 K in 9 ps and then to 100 K, and relaxed it. r²SCAN at 500 eV (PAW, Γ point, dipole correction) then relaxed it for up to 12 steps, towards 0.12 eV/Å. Atoms tagged 0 stayed where the potentials put them, and those tagged 2 moved as one body. The undoped stacks' and crystalline oxides' values were calculated beforehand in the DFT code, with the same PAW files. A threshold shift is the vacuum step of a blank, which is the same stack with a layer of HfO₂, less this stack's.", "check_against_measurements": "This method missed its check: for six elements, differences between mean shifts were 0.32 V off, where 0.25 was allowed and predicting no change gives 0.44. That supports a large change's direction, and not its size. The other quantities are unchecked. No measured shift was compared for Ga. Measured with Y alone, in other stacks: −0.14 V for 0.1 nm of its oxide, and −0.22 V for 0.7 nm (Zheng et al., IEEE Transactions on Electron Devices, 2022).", "limits": "There is no silicon channel, gate metal or fixed charge, and the layer was put at the interface by hand. The potentials have no explicit long-range electrostatics. PET-MAD's energies favour large dipoles more than r²SCAN's do, so it probably exaggerates differences between layers. The slab's free faces can set its gap. The melt's height is fixed by an assumed volume for each oxide, which the added thickness mostly repeats.", "note": "This is one small glass. Its step scatters from glass to glass by 0.6 to 1.2 V, depending on the layer, so only the mean of many is a prediction. A state's shares are as the DFT code divides it among the atoms, and another division would give other shares.", "zero_of_the_shifts": "The blank only adds HfO₂ to HfO₂, which should shift nothing, yet its vacuum step lies 0.26 ± 0.05 V from that of the stack with no layer, for an unknown cause. So the zero of these shifts is unsure by about that much, and those from the blank were mostly more negative than the measured ones. This layer's mean shift is negative from the blank and positive from the stack with no layer, so the calculation doesn't show which way it moves a threshold.", "threshold_shift_of_all_cells_V": {"mean": -0.249, "standard_error": 0.071, "cells": 126, "mean_from_the_stack_with_no_layer": 0.009}, "r2SCAN": {"vacuum_step_hafnia_less_silica_eV": 1.14, "slab_gap_eV": 3.084, "highest_filled_state_shares": {"O": 0.96, "Si": 0.0, "Hf": 0.04, "Ga": 0.0, "Y": 0.0}, "lowest_empty_state_shares": {"O": 0.69, "Si": 0.28, "Hf": 0.01, "Ga": 0.01, "Y": 0.01}, "threshold_shift_V": -2.479, "largest_force_left_eV_per_angstrom": 0.104, "dopants": {"Ga": {"effective_coordination_number": 4.05, "oxygen_bond_angstrom": 1.873, "share_of_its_oxygens_on_Si": 0.19, "share_of_its_oxygens_on_Hf": 0.75}, "Y": {"effective_coordination_number": 4.85, "oxygen_bond_angstrom": 2.246, "share_of_its_oxygens_on_Si": 0.44, "share_of_its_oxygens_on_Hf": 0.75}}, "Si_O_Si_bridges": 41, "oxygens_on_one_Si": 13, "O_O_bonds": 0}, "structure_from_the_learned_potentials": {"cell_angstrom": [10.5, 10.5, 29.0], "elements": "O Si O O O O Si O O O Si O O O Si O O Si O Si O Si O O O Si O Si Si O Si Si O O O O Si O O O O O Si O O O O O Si Si Si Si O O O O O O O O Si O O Si Si Si O O Si O Si O Hf O O O Hf Hf Hf O O O Hf Hf O O O Hf Hf O O Hf O O O O Hf O O Hf Hf Hf O O O O O O Hf O Hf O O O O O Hf O Hf Hf O Hf O Hf O O O O O O Hf O Hf O O O O O Hf Hf O O O O Ga Y O O Ga Y O O Ga Ga O O O O Y O O Y O O", "tags": "10101111011001011011101010001011110111000010000100101010010000010110110022222221112212211212111112211222112221112121212121212121221122121211121111111111111111111111", "positions_angstrom": [[5.625, 0.969, 18.678], [9.276, 6.598, 8.875], [2.617, 0.4, 11.279], [2.996, 5.014, 5.158], [7.148, 0.883, 11.383], [5.395, 0.776, 13.358], [9.51, 5.199, 11.543], [8.007, 0.73, 13.926], [1.563, 6.036, 6.889], [8.932, 6.256, 10.43], [1.264, 0.711, 12.21], [9.256, 2.443, 7.443], [2.486, 1.594, 8.883], [4.608, 9.21, 11.473], [8.118, 1.306, 7.332], [6.215, 9.592, 9.49], [2.83, 5.79, 10.98], [5.619, 5.34, 8.429], [4.906, 1.255, 10.103], [3.377, 0.791, 9.967], [2.672, 4.497, 13.365], [3.418, 9.474, 7.412], [4.84, 6.735, 12.218], [8.483, 7.932, 8.357], [7.07, 2.946, 13.065], [4.455, 5.193, 5.861], [5.246, 6.572, 5.499], [1.819, 4.564, 6.226], [4.86, 8.266, 12.817], [4.248, 5.209, 7.519], [2.099, 9.34, 17.292], [0.478, 2.992, 10.318], [2.069, 10.342, 18.557], [9.628, 3.752, 10.817], [0.328, 7.123, 8.822], [3.691, 8.753, 13.824], [6.86, 1.334, 12.963], [1.803, 3.508, 11.084], [0.644, 3.569, 8.73], [4.739, 2.2, 7.575], [10.146, 8.079, 6.448], [4.772, 8.794, 6.836], [4.84, 8.897, 9.946], [6.522, 4.073, 7.91], [7.016, 1.912, 6.298], [3.622, 9.763, 9.015], [6.17, 6.789, 7.957], [8.553, 5.106, 12.822], [5.922, 2.996, 6.819], [5.887, 7.631, 6.584], [6.457, 0.676, 9.959], [8.675, 8.676, 6.931], [1.469, 6.644, 15.494], [8.685, 10.321, 6.98], [0.349, 1.499, 11.037], [0.257, 4.085, 6.122], [2.465, 3.141, 6.747], [4.353, 7.418, 9.659], [2.119, 8.528, 7.265], [7.323, 1.287, 8.746], [10.026, 3.853, 7.576], [3.101, 0.407, 6.679], [5.366, 3.873, 5.559], [4.345, 6.215, 10.789], [0.922, 7.451, 7.328], [7.909, 4.049, 13.912], [0.502, 5.586, 12.108], [9.201, 5.213, 7.976], [1.965, 4.853, 11.975], [5.332, 5.171, 10.018], [3.167, 1.871, 7.427], [7.318, 8.254, 6.094], [9.756, 2.591, 22.312], [8.401, 9.595, 23.773], [3.15, 6.091, 23.783], [8.401, 6.091, 23.774], [9.769, 6.09, 22.306], [7.1, 4.339, 23.412], [9.769, 9.592, 22.304], [9.703, 6.071, 20.25], [9.177, 3.443, 14.841], [4.098, 9.641, 20.231], [1.854, 7.841, 23.412], [7.106, 7.842, 23.404], [0.071, 4.524, 18.129], [8.342, 0.855, 21.822], [5.951, 2.593, 23.84], [0.162, 0.898, 19.176], [7.129, 7.782, 19.937], [3.093, 4.334, 21.831], [3.14, 4.834, 18.295], [1.846, 0.843, 23.42], [4.006, 2.191, 15.19], [1.687, 7.41, 19.378], [3.44, 2.054, 17.778], [7.082, 9.715, 20.236], [3.874, 0.221, 14.554], [0.699, 2.591, 23.842], [5.622, 4.339, 22.028], [5.296, 1.901, 16.895], [1.781, 3.398, 18.015], [4.517, 6.092, 22.31], [0.373, 4.339, 22.029], [5.961, 6.096, 23.832], [5.336, 6.711, 16.299], [9.432, 2.33, 19.998], [3.105, 7.844, 21.828], [5.62, 0.845, 22.028], [4.504, 2.593, 22.319], [0.155, 1.871, 17.316], [7.47, 1.055, 19.671], [4.477, 6.115, 20.234], [5.962, 9.59, 23.834], [0.605, 8.71, 17.217], [5.632, 7.843, 22.016], [1.695, 2.132, 19.654], [7.099, 0.844, 23.411], [8.76, 0.31, 18.189], [4.516, 9.593, 22.312], [9.059, 8.975, 17.142], [3.142, 2.594, 23.8], [3.558, 7.795, 19.631], [8.343, 4.332, 21.824], [8.69, 4.504, 19.321], [0.709, 6.095, 23.836], [3.323, 8.223, 17.448], [3.15, 9.594, 23.784], [4.455, 2.743, 20.247], [0.373, 0.846, 22.029], [3.092, 0.855, 21.833], [5.306, 4.377, 19.412], [5.581, 8.014, 18.685], [1.848, 4.338, 23.419], [8.393, 2.593, 23.791], [9.413, 7.617, 15.387], [0.383, 7.842, 22.019], [7.271, 1.935, 16.494], [8.356, 7.844, 21.818], [3.571, 1.042, 19.57], [9.091, 1.626, 15.961], [10.257, 9.602, 20.18], [0.709, 9.589, 23.835], [2.262, 9.998, 15.797], [7.227, 8.9, 16.353], [10.491, 7.742, 19.801], [10.187, 5.37, 16.105], [1.785, 3.92, 15.962], [6.322, 8.454, 13.356], [5.464, 8.535, 16.905], [8.02, 9.068, 14.302], [9.644, 10.238, 15.562], [6.937, 4.916, 14.811], [6.606, 5.329, 16.533], [2.512, 3.054, 14.497], [5.497, 4.025, 17.365], [4.956, 10.315, 16.166], [6.971, 5.678, 19.668], [1.979, 1.518, 13.502], [0.863, 8.597, 14.735], [7.053, 3.143, 19.498], [8.767, 7.863, 18.764], [3.247, 5.927, 16.425], [0.635, 9.881, 12.835], [8.247, 5.169, 17.362]]}, "structure_after_r2SCAN": {"cell_angstrom": [10.5, 10.5, 29.0], "elements": "O Si O O O O Si O O O Si O O O Si O O Si O Si O Si O O O Si O Si Si O Si Si O O O O Si O O O O O Si O O O O O Si Si Si Si O O O O O O O O Si O O Si Si Si O O Si O Si O Hf O O O Hf Hf Hf O O O Hf Hf O O O Hf Hf O O Hf O O O O Hf O O Hf Hf Hf O O O O O O Hf O Hf O O O O O Hf O Hf Hf O Hf O Hf O O O O O O Hf O Hf O O O O O Hf Hf O O O O Ga Y O O Ga Y O O Ga Ga O O O O Y O O Y O O", "tags": "10101111011001011011101010001011110111000010000100101010010000010110110022222221112212211212111112211222112221112121212121212121221122121211121111111111111111111111", "positions_angstrom": [[5.539, 1.428, 18.446], [9.276, 6.598, 8.875], [2.555, 0.492, 11.287], [2.996, 5.014, 5.158], [7.17, 0.989, 11.337], [5.318, 1.0, 13.161], [9.467, 5.311, 11.518], [7.916, 1.026, 13.855], [1.563, 6.036, 6.889], [8.863, 6.335, 10.4], [1.152, 0.849, 12.139], [9.256, 2.443, 7.443], [2.486, 1.594, 8.883], [4.498, 9.276, 11.424], [8.118, 1.306, 7.332], [6.225, 9.613, 9.51], [2.803, 5.851, 10.805], [5.619, 5.34, 8.429], [4.891, 1.267, 10.076], [3.36, 0.806, 9.988], [2.674, 4.706, 13.235], [3.418, 9.474, 7.412], [4.732, 6.822, 12.207], [8.483, 7.932, 8.357], [7.0, 3.187, 12.853], [4.455, 5.193, 5.861], [5.246, 6.572, 5.499], [1.819, 4.564, 6.226], [4.862, 8.372, 12.779], [4.248, 5.209, 7.519], [2.004, 9.694, 17.098], [0.418, 3.075, 10.313], [1.988, 10.746, 18.316], [9.58, 3.859, 10.798], [0.328, 7.123, 8.822], [3.77, 8.914, 13.831], [6.788, 1.577, 12.857], [1.733, 3.597, 11.07], [0.644, 3.569, 8.73], [4.739, 2.2, 7.575], [10.146, 8.079, 6.448], [4.772, 8.794, 6.836], [4.842, 8.926, 9.937], [6.522, 4.073, 7.91], [7.016, 1.912, 6.298], [3.622, 9.763, 9.015], [6.17, 6.789, 7.957], [8.501, 5.339, 12.774], [5.922, 2.996, 6.819], [5.887, 7.631, 6.584], [6.446, 0.703, 9.959], [8.675, 8.676, 6.931], [1.38, 6.922, 15.248], [8.685, 10.321, 6.98], [0.271, 1.567, 10.91], [0.257, 4.085, 6.122], [2.465, 3.141, 6.747], [4.402, 7.448, 9.615], [2.119, 8.528, 7.265], [7.323, 1.287, 8.746], [10.026, 3.853, 7.576], [3.101, 0.407, 6.679], [5.366, 3.873, 5.559], [4.333, 6.267, 10.764], [0.922, 7.451, 7.328], [7.782, 4.262, 13.801], [0.472, 5.733, 11.988], [9.201, 5.213, 7.976], [1.93, 4.995, 11.864], [5.331, 5.201, 10.017], [3.167, 1.871, 7.427], [7.318, 8.254, 6.094], [9.683, 3.062, 22.038], [8.328, 10.066, 23.498], [3.078, 6.562, 23.508], [8.328, 6.562, 23.5], [9.696, 6.561, 22.031], [7.027, 4.81, 23.137], [9.696, 10.063, 22.029], [9.65, 6.517, 19.975], [9.065, 3.707, 14.706], [4.028, 10.089, 19.96], [1.781, 8.312, 23.138], [7.033, 8.313, 23.129], [-0.037, 4.903, 17.896], [8.27, 1.326, 21.548], [5.878, 3.064, 23.566], [0.095, 1.335, 18.928], [7.006, 8.238, 19.725], [3.02, 4.804, 21.557], [3.024, 5.296, 18.016], [1.774, 1.314, 23.145], [3.93, 2.457, 14.95], [1.603, 7.871, 19.161], [3.328, 2.478, 17.525], [6.99, 10.181, 19.98], [3.816, 0.469, 14.422], [0.626, 3.062, 23.568], [5.549, 4.81, 21.753], [5.204, 2.351, 16.688], [1.71, 3.821, 17.804], [4.444, 6.562, 22.036], [0.3, 4.81, 21.755], [5.888, 6.567, 23.558], [5.281, 7.098, 16.024], [9.35, 2.771, 19.708], [3.032, 8.314, 21.554], [5.548, 1.316, 21.753], [4.432, 3.064, 22.045], [0.112, 2.254, 17.076], [7.39, 1.503, 19.408], [4.418, 6.58, 19.963], [5.889, 10.061, 23.559], [0.518, 9.036, 17.018], [5.559, 8.314, 21.742], [1.614, 2.55, 19.427], [7.027, 1.315, 23.137], [8.671, 0.735, 17.857], [4.443, 10.064, 22.037], [8.964, 9.319, 16.908], [3.07, 3.065, 23.526], [3.473, 8.242, 19.374], [8.271, 4.803, 21.549], [8.627, 4.946, 19.095], [0.637, 6.566, 23.562], [3.224, 8.582, 17.203], [3.077, 10.065, 23.51], [4.363, 3.196, 19.978], [0.3, 1.317, 21.754], [3.019, 1.326, 21.559], [5.26, 4.829, 19.212], [5.504, 8.461, 18.422], [1.775, 4.809, 23.144], [8.32, 3.064, 23.517], [9.332, 7.913, 15.196], [0.311, 8.313, 21.745], [7.148, 2.337, 16.257], [8.283, 8.314, 21.544], [3.492, 1.476, 19.331], [8.99, 1.892, 15.839], [10.151, 10.053, 19.898], [0.636, 10.06, 23.561], [2.171, 10.336, 15.59], [7.166, 9.264, 16.054], [10.404, 8.195, 19.547], [10.092, 5.68, 15.877], [1.677, 4.239, 15.748], [6.387, 8.569, 13.095], [5.418, 8.901, 16.644], [8.042, 9.347, 14.032], [9.621, 10.542, 15.35], [6.72, 5.086, 14.628], [6.518, 5.712, 16.312], [2.39, 3.276, 14.365], [5.383, 4.441, 17.157], [4.888, 10.66, 16.003], [6.909, 6.136, 19.408], [1.782, 1.742, 13.379], [0.778, 8.87, 14.608], [6.971, 3.594, 19.276], [8.638, 8.307, 18.561], [3.195, 6.293, 16.144], [0.484, 10.012, 12.685], [8.159, 5.587, 17.11]]}, "run_times": ["melt and quench of 2 cells with the learned potential PET-MAD, 64 runs (164 atoms): 1,965 to 5,488 s each on 4 vCPUs (AMD EPYC, Intel Xeon).", "r²SCAN relaxation, 127 runs (164 atoms): 103 to 983 s each on 16 vCPUs (AMD EPYC, Intel Xeon).", "HSE06 single point, 4 runs (164 atoms): 441 to 606 s each on 16 vCPUs (AMD EPYC)."]}